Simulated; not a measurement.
{"formula": "V3Sn", "space_group": "Pm-3n", "property": "optical response and colour of a metal", "method": {"name": "r²SCAN", "program": "dft", "known_error": "In our tests on 21 metals, its reflectance near 633 nm missed the measured one by 4 percentage points in the median, but by 19 to 28 in copper, TiN and AuAl₂, and in an earlier test by 38 in VN."}, "notes": ["The spectrum is that of independent particles, without local fields or spin–orbit coupling. The free electrons' damping isn't calculated, but taken as 0.1 eV. The transitions between bands are smeared by 0.1 eV, and their lifetimes, which would smooth peaks and dips, are left out.", "A reflectance is a flat surface's at normal incidence, and the colour is that of its mirror reflection in daylight. They and ε are means over polarisations. The film is free-standing and has that mean ε, and the sunlight is AM1.5G. The sphere is far smaller than the wavelength, and a value for a range is a mean over photon energy. The dip is the lowest clear local minimum from 390 to 750 nm, and its place is only rough.", "These are the figures of the magnetic order that is given, and can change much with that order. The plasma energy and colour can be far off if the moments are false. Its magnetic order, with its orbitals, has less symmetry than the structure, and so adds to any difference between polarisations. Domains, or warmth, would average that part out.", "The remaining notes are on the crystal's structure and ground state.", "r²SCAN can give a metal moments that are too large, or that the real one lacks, and can choose the wrong order.", "r²SCAN's large moments on V made several metals' volumes over 5% too large in our tests."], "caution": "The crystal's structure or ground state is in some doubt; see the notes after the results.", "structure": {"cell": {"a": 5.027}, "sites": [["V", "6c", 0.25, 0, 0.5], ["Sn", "2a", 0, 0, 0]], "relaxed_in": "r²SCAN", "starting_structure": "a measured one from the Crystallography Open Database"}, "values": {"unscreened_plasma_energy_of_free_electrons_eV": null, "lowest_plasmon_eV": null, "interband_onset_eV": null, "reflectance_percent": {"450 nm": 53, "550 nm": 56, "633 nm": 53, "650 nm": 53}, "permittivity_at_633_nm": {"ε1": 9.0, "ε2": 25}, "dip_in_reflectance": {"wavelength_nm": 460, "reflectance_percent": 52}, "interband_ε2": {"0.5 eV": 50, "0.75 eV": 48, "1 eV": 37, "1.25 eV": 33, "1.5 eV": 29, "2 eV": 26, "3 eV": 21, "5 eV": 8.1}, "colour_CIELAB": {"L*": 79, "a*": -2, "b*": 2, "C*": 3}, "sunlight_absorbed_by_an_opaque_piece_percent": 44, "daylight_through_a_10_nm_film_percent": 17, "width_of_hyperbolic_range_eV": null, "absorption_of_a_small_sphere_in_water_um2_per_um3": {"400 to 700 nm": 11, "700 to 1350 nm": 3.9}, "mean_interband_ε2_from_800_to_2500_nm": 39}, "ground_state": {"method": "r²SCAN", "program": "dft", "energy_above_hull_meV_per_atom": 0, "magnetic_order": "antiferromagnetic"}, "notes_on_the_results": {"notes": ["In this method it is a semimetal, whose few free carriers depend on how the Fermi level is smeared. Their plasma energy comes out about 0.7 eV (0.8 at 55° from b, 0.6 at 37° from b and 0.6 at 39° from c), which is too rough to count as a value, and the plasmon gets none either.", "Up to 8 eV, the mean ε₂ of the transitions between bands has a local peak of 48 at 0.6 eV. It is already over 1 at 0.3 eV, the lowest energy that is looked at, so no onset is given.", "At 633 nm, depending on the polarisation, the reflectance runs from 48 to 56%, a contrast of 8 points.", "The absorption of a small sphere of it in water has no strong, clear peak between 0.5 and 5 eV, but rises to 60 μm² per μm³ by 5 eV. The sphere's plasmon needs ε₁ near −3.5 and a small ε₂.", "From 2.24 eV to 2.99 eV, ε₁ is negative for one polarisation and positive for another, and that is the widest of several such stretches. But to count as hyperbolic it has to be larger in size than ε₂ in both, and no such range is 0.05 eV wide. Within that stretch it comes nearest at 2.48 eV, where ε is −3.0 + 22i at 38° from a and 5.8 + 20i at 55° from b.", "The order of its spins splits polarisations that the structure makes alike, so its contrast between polarisations and any hyperbolic range may owe something to that order, and aren't given as values.", "The remaining notes are on the crystal's structure and ground state.", "In its magnetic order, a distortion strains the crystal by up to 0.3% and shifts atoms by up to 0.04 Å, which is averaged out in the structure that is given.", "Spin–orbit coupling takes the ground state's density of states at the Fermi level from 0.18 to 0.30 per eV per atom."]}, "run_times": {"this_property": ["r²SCAN single point with independent-particle optics (8 atoms, 686 k-points, 69 empty bands, spin-polarised): 63 min on 16 vCPUs (AMD EPYC)."]}}